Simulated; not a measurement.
{"defect": "F in place of O", "place": "9.0 Å from the electrode's outer plane at interface 1, in the amorphous SiO₂", "stack": "amorphous SiO₂ between TiN(001) electrodes with 1.7 more O per nm²", "series": ["F in place of O, in a stack of amorphous SiO₂ between TiN(001) electrodes with 1.7 more O per nm², by its depth", "Impurities in place of O in the middle of the oxide, in a stack of amorphous SiO₂ between TiN(001) electrodes with 1.7 more O per nm², by the element", "F in place of O in the middle of the oxide, for amorphous SiO₂ between electrodes, by the electrode"], "model": "The clean cell has 266 atoms and an area of 116 Å², with sides of 10.8 and 10.8 Å. It repeats the electrode and the oxide with no vacuum, so it's a shorted capacitor with two interfaces, whose outer planes of metal are 20.8 Å apart. The electrode is 5 atomic planes of rock-salt TiN(001). It has r²SCAN's lattice. The oxide has 2 O atoms beyond its formula for each interface. The learned potential PET-MAD melted the oxide and cooled it over 19 ps to its bulk's density, with springs that kept the electrode whole, the silica fully bonded and the layers from mixing. r²SCAN took the lowest of 2 such stacks, tried 14 local disturbances on it (none of the last round lowered it by over 0.06 eV), and relaxed its atoms and period. It is one model, and a real interface has many structures. A barrier comes from a straight line through the oxide's inner potentials, extended towards the metal, though in a glass they can bend. ", "method": "Plane-wave PAW DFT, with waves that fade out about a cutoff of 510 eV and end at 561, a shifted 2×2×1 k-mesh and 0.2 eV of Gaussian smearing, extrapolated to none. The meta-GGA r²SCAN and the screened hybrid HSE06 each relaxed all the atoms, and the meta-GGA LAK is a single point on r²SCAN's structures. Each functional's last run had a search for lower electronic states, and a free spin unless a note says otherwise. A hybrid gives the oxide the widest gap of these, and is the least suited to the metal. The learned potential PET-MAD relaxed 14 starts at this site. r²SCAN relaxed 3 of the resulting forms, and then the lowest with its ions moved as for a higher and a lower charge. HSE06 began from r²SCAN's lowest, from any near rival of another charge, and with those moves if a level lay near the Fermi level. Before r²SCAN's lowest form was chosen, another learned potential relaxed 64 distortions of the best so far, and r²SCAN relaxed 3 of the new forms that it gave. The lattice is the clean stack's. Every formation energy includes r²SCAN's step to a 4×4×1 mesh, which is −0.00 eV. The oxide's band edges are its bulk's in the same functional, lined up by the potential at its inner atoms. A glass's lie in the tails of its bands. The cell is neutral, so any charge on the defect comes from the electrodes, whose Fermi level sets it. Every value is for this cell's 8.6 × 10¹³ defects per cm², with no correction to a lone defect. Inside the oxide that density favours smaller charges, lowers a positive defect's levels and raises a negative one's. No value has vibrations or temperature.", "known_errors": "Against 10 measured barriers for electrons, in stacks with stoichiometric interfaces, HSE06 was 1.34 eV off on average (42% of their size), mostly too low. That failed our check, as it did no better between like cases than predicting no change. Against 8 measured barriers for electrons, in stacks with oxidised interfaces, HSE06 was 0.80 eV off on average (25% of their size), mostly too low. That failed our check, as it did no better between like cases than predicting no change. A defect's shift of the barrier had the measured sign in 9 of 9 cases in HSE06, as a median over sites, though 7 of those medians were under 0.1 eV. No formation energy or size of a shift was checked. Where this model's barriers differ from a real gate's, a defect inside the oxide can take another charge there, and its energy differs by about its charge times that. In r²SCAN, doubling the cell's area (at one k-point) lowered the formation energies of charged defects inside the oxide by 0.07 to 0.21 eV in HfO₂ (four cases, averaging 3.5% of their mean size) and by 0.4 to 0.5 eV in SiO₂ (three, 23%). It moved two in amorphous Al₂O₃ by −0.1 and +0.7 eV, the second of which had rebuilt the small cell's glass, and two at an interface by up to 0.06 eV. A harder search, from other random starts, agreed within 0.02 eV in 22 of 23 sampled cases, and lowered one O vacancy in a glass by 1.4 eV (23%). Both used only PET-MAD. Further starts from another learned potential lowered 5 of 50 cases by over 0.1 eV, by a median of 0.4 eV (19%) and up to 4.8, and the method says whether this case had those. No search annealed, so a lower form can still be missed, above all in a glass.", "conventions": "A formation energy exchanges atoms with F₂ molecules and O₂ molecules. Edges and peaks count from the Fermi level, and the near atoms' places from the defect, with z rising through the oxide from interface 1 to 2. The barrier runs from the Fermi level to the oxide's conduction edge, and HSE06's is for its own relaxed stack. The bands' shift fades towards a far electrode because the two are shorted. A peak is one in the density of Kohn–Sham states on the oxide's atoms near the defect, between −5 and +2.8 eV, and isn't a charge transition level. An orbital of both spins that lay wholly on those atoms would count as two states. The defect's charge state counts from the clean site, and is inferred from the count of electrons, the spin and the electrode's gain of Bader electrons, where those agree. Other charge states are given if they were found within 0.7 eV in r²SCAN, or 0.35 in HSE06. The electrode's gain is a tenth to four fifths of the charge, since the oxide's polarisation offsets part of it, and its outer layer can take part.", "the_site_in_the_clean_stack_in_r²SCAN": [{"atom": "O247", "bonds_angstrom": ["Si 1.62", "Si 1.62"], "bader_charge": -1.67}], "inferred_charge_state": {"HSE06": "0", "LAK": "0", "r²SCAN": "0"}, "other_charge_states_found_eV_higher": {"LAK": {"+1": 1.02}, "r²SCAN": {"+1": 0.67}}, "electron_barrier_of_the_clean_interface_eV": {"HSE06": 2.62, "LAK": 2.2, "r²SCAN": 2.47}, "agreement_of_the_functionals": {"formation_energy": "the same sign in all, with a spread of 0.21 eV, or 11% of its mean size"}, "relaxed_structure": {"HSE06": {"bonds_angstrom": {"F267": {"Si178": 1.57}}, "largest_move_of_a_host_atom_angstrom": {"within 5 Å": 0.83, "beyond": 0.47}, "near_atoms_angstrom": {"F267": [0.0, 0.0, 0.0], "Si178": [0.87, 0.45, 1.23], "O173": [1.19, 1.98, 1.04], "O136": [2.24, -0.35, 1.29], "O183": [0.05, 0.27, 2.6], "O227": [-1.87, -1.93, -0.37], "Si135": [-1.22, -2.42, 1.06], "O198": [-3.1, 0.45, -1.09], "Si154": [-3.24, -1.11, -0.69], "O226": [-2.07, -1.72, 2.28], "Si210": [1.64, 3.33, 0.32], "O225": [0.36, 3.67, -0.65], "O232": [-2.22, 2.81, -1.57], "Si187": [0.27, -0.72, 3.85], "Si166": [3.82, -0.06, 1.08], "O181": [0.67, -2.25, 3.33], "O175": [4.08, 0.54, -0.4]}}, "r²SCAN": {"bonds_angstrom": {"F267": {"Si178": 1.57}}, "largest_move_of_a_host_atom_angstrom": {"within 5 Å": 0.87, "beyond": 0.47}}}, "other_minima_without_the_electronic_search": {"HSE06": [{"eV_higher": 0.64, "bonded_to": "one Si"}], "r²SCAN": [{"eV_higher": 0.05, "bonded_to": "one Si", "spin_in_the_oxide_muB": 1.0}, {"eV_higher": 0.13, "bonded_to": "one Si", "spin_in_the_oxide_muB": 1.0}, {"eV_higher": 0.33, "bonded_to": "one Si", "spin_in_the_oxide_muB": 1.0}, {"eV_higher": 0.67, "bonded_to": "one Si"}, {"eV_higher": 0.71, "bonded_to": "two Si"}]}, "electrons": {"HSE06": {"oxide_edges_nearest_the_defect_in_the_clean_stack_eV": {"valence": -4.78, "conduction": 2.69}, "those_edges_as_the_layer_of_defects_shifts_them_eV": {"valence": -4.76, "conduction": 2.72}, "peaks_that_it_adds_in_that_gap": [{"eV": -1.78, "state": "filled", "states_on_the_near_atoms": 0.9, "mostly_on": ["Si135"]}, {"eV": 1.73, "state": "empty", "states_on_the_near_atoms": 0.8, "mostly_on": ["Si135"]}], "bader_electrons_gained_by_the_electrode": 0.0, "bader_charges": {"F267": -0.88, "Si178": 3.36}, "their_changes_from_the_clean_stack": {"Si178": 0.02}, "spin_on_the_near_atoms_muB": 0.9, "shift_of_the_oxide's_bands_eV_by_distance_from_that_interface": {"4 Å": 0.01, "8 Å": 0.01, "12 Å": 0.04, "14 Å": 0.01, "17 Å": 0.0}}, "LAK": {"oxide_edges_nearest_the_defect_in_the_clean_stack_eV": {"valence": -3.98, "conduction": 2.24}, "those_edges_as_the_layer_of_defects_shifts_them_eV": {"valence": -3.95, "conduction": 2.27}, "peaks_that_it_adds_in_that_gap": [{"eV": -1.43, "state": "filled", "states_on_the_near_atoms": 0.9, "mostly_on": ["Si135"]}, {"eV": 1.76, "state": "empty", "states_on_the_near_atoms": 0.8, "mostly_on": ["Si135"]}], "bader_electrons_gained_by_the_electrode": 0.01, "bader_charges": {"F267": -0.88, "Si178": 3.4}, "their_changes_from_the_clean_stack": {"Si178": 0.01}, "spin_on_the_near_atoms_muB": 0.9, "shift_of_the_oxide's_bands_eV_by_distance_from_that_interface": {"4 Å": 0.01, "8 Å": 0.01, "12 Å": 0.06, "14 Å": 0.01, "17 Å": 0.0}}, "r²SCAN": {"oxide_edges_nearest_the_defect_in_the_clean_stack_eV": {"valence": -3.84, "conduction": 2.52}, "those_edges_as_the_layer_of_defects_shifts_them_eV": {"valence": -3.82, "conduction": 2.55}, "peaks_that_it_adds_in_that_gap": [{"eV": -1.24, "state": "filled", "states_on_the_near_atoms": 0.9, "mostly_on": ["Si135"]}, {"eV": 1.68, "state": "empty", "states_on_the_near_atoms": 0.8, "mostly_on": ["Si135"]}], "bader_electrons_gained_by_the_electrode": 0.0, "bader_charges": {"F267": -0.88, "Si178": 3.37}, "their_changes_from_the_clean_stack": {"Si178": 0.01}, "spin_on_the_near_atoms_muB": 0.9, "shift_of_the_oxide's_bands_eV_by_distance_from_that_interface": {"4 Å": 0.01, "8 Å": 0.01, "12 Å": 0.06, "14 Å": 0.01, "17 Å": 0.0}}}, "run_times": ["search of the defect's forms with the learned potential PET-MAD (266 atoms): 245 s on 16 vCPUs (Intel Xeon).", "relaxation with r²SCAN, 9 runs (266 atoms): 79 to 1,500 s each on 16 vCPUs (AMD EPYC, AMD EPYC 9755, Intel Xeon 6975P-C).", "single point with r²SCAN, 2 runs (266 atoms): 369 to 634 s each on 16 vCPUs (AMD EPYC).", "relaxations with a learned potential, and not DFT (266 atoms): 13 s on one shared H100.", "single point with r²SCAN, 3 runs (266 atoms): 36 to 39 s each on one H100.", "relaxation with r²SCAN (266 atoms): 23 s on one H100.", "single point with HSE06, 2 runs (266 atoms): 231 to 319 s each on one H200.", "relaxation with HSE06 (266 atoms): 31 s on one H200.", "relaxation with HSE06, 4 runs (266 atoms): 43 to 152 s each on one H100.", "single point with HSE06 (266 atoms): 283 s on one H100.", "single point with LAK (266 atoms): 733 s on 16 vCPUs (AMD EPYC).", "single point with LAK, 2 runs (266 atoms): 39 s each on one H100."]}